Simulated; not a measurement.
{"formula": "Sr2Rh5Zn12", "space_group": "R-3m", "property": "Bader charges", "method": {"name": "r²SCAN, with Bader's analysis of the density", "program": "our DFT code", "known_error": "In our tests on over 100 crystals, our DFT code's and VASP's mean charges of an element differed by 0.01 e in the median, and by about 0.3 e at most, in perchlorates, where our DFT code's match a calculation with all the electrons."}, "notes": ["Sites are numbered by element in the order of the structure's list, and are given only where an element's atoms differ by 0.05 e or more.", "A Bader charge is not an oxidation state: in a salt it's usually smaller, and in an alloy it also counts how the atoms share the space.", "Our own script averages the atoms' charges, and gives any maximum of the density on a bond between two like atoms of a non-metal or metalloid to those atoms.", "Electrons between the atoms, as in an electride, count as an atom's unless the density has a maximum there."], "structure": {"cell": {"a": 9.106, "c": 13.115}, "sites": [["Sr", "6c", 0, 0, 0.3378], ["Rh", "6c", 0, 0, 0.0965], ["Rh", "9d", 0.5, 0, 0.5], ["Zn", "18f", 0.2808, 0, 0], ["Zn", "18h", 0.1576, 0.8424, 0.1806]], "relaxed_in": "r²SCAN", "starting_structure": "a calculated one from the Alexandria database"}, "values": {"mean_charges_e": {"Sr": 1.34, "Rh": -0.62, "Zn": 0.03}, "charges_of_unlike_sites_e": {"Rh1": -0.43, "Rh2": -0.74}, "mean_basin_volumes_Å3": {"Sr": 18.5, "Rh": 17.7, "Zn": 15.7}}, "ground_state": {"method": "r²SCAN", "program": "our DFT code", "energy_above_hull_meV_per_atom": 66, "magnetic_order": "none"}, "run_times": {"this_property": ["Our DFT code, r²SCAN single point with Bader charges (19 atoms, 400 k-points): 44 s on 16 vCPUs (Intel Xeon)."]}}